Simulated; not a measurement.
{"formula": "TlLaTeS", "space_group": "R-3m", "property": "refractive index and optical absorption", "method": {"name": "r²SCAN with spin–orbit coupling, by independent particles, with the shift that would give HSE06's gap without the coupling, and without excitons, local fields or phonons", "program": "dft", "known_error": "In our tests it missed 15 measured gaps of compounds of Tl, Pb or Bi by 0.4 eV on average, mostly too low, and eight refractive indices were 4% too high."}, "notes": ["Each transition is smeared by 0.1 eV, which limits how well an onset is placed.", "r²SCAN misplaces the f levels of La, so the transitions from or to them are unreliable.", "The onsets share the error of HSE06's gap. In our tests on 150 semiconductors to which it gave 1 to 4 eV, HSE06 missed the measured gap by 0.3 eV on average, and was up to about 1 eV too narrow in ionic ones.", "The remaining notes are on the crystal's structure and ground state.", "The gap in r²SCAN+rVV10 is typically 20 to 30% too narrow, by our tests.", "With spin–orbit coupling a gap in r²SCAN+rVV10 is usually too narrow, so it needn't be nearer the real one than the gap without."], "caution": "Some of these results are doubtful; see the notes after them.", "structure": {"cell": {"a": 4.692, "c": 41.762}, "sites": [["Tl", "6c", 0, 0, 0.197], ["La", "6c", 0, 0, 0.3774], ["Te", "6c", 0, 0, 0.0941], ["S", "6c", 0, 0, 0.3079]], "relaxed_in": "r²SCAN+rVV10", "starting_structure": "a calculated one from the Alexandria database"}, "values": {"refractive_index_at_long_wavelengths": 2.92, "electronic_permittivity": 8.55, "refractive_index_at_589_nm": 3.64, "refractive_index_at_589_nm_by_polarisation": {"across c": 3.58, "along c": 3.75}, "birefringence_at_long_wavelengths": 0.034, "birefringence_at_589_nm": 0.169, "abbe_number": null, "onset_of_direct_absorption_at_1_per_μm_eV": 1.89, "onset_above_band_gap_eV": 0.2, "onset_of_direct_absorption_at_10_per_μm_eV": 2.33, "direct_absorption_at_589_nm_per_μm": 3.1, "efficiency_of_an_ideal_solar_cell_0.5_μm_thick_by_direct_absorption_percent": 22.7}, "ground_state": {"method": "r²SCAN+rVV10", "program": "dft", "energy_above_hull_meV_per_atom": 31, "magnetic_order": "none"}, "notes_on_the_results": {"notes": ["Every transition is moved up by 0.16 eV, which without the coupling would make the least direct gap 2.06 eV, as in HSE06. The coupling narrows r²SCAN's least direct gap by 0.30 eV, to 1.60 eV, which the shift makes 1.76 eV. It narrows r²SCAN's band gap by 0.11 eV, and the same change turns the 1.80 eV in HSE06 into 1.69 eV.", "The absorption at 589 nm is rough: near that height above the edge, a sum on this k-mesh without the coupling is up to 70% off the converged absorption. The absorption that is given below without the coupling is the converged one.", "The polarisations' onsets lie close together: their spread, from where one reaches 1 per μm to where all do, is 0.02 eV.", "Up to 9 eV, the mean ε₂, smoothed by 0.1 eV, has peaks of 6.8 at 2.5 eV and 15 at 3.5 eV.", "Light of 589 nm lies above the direct gap, so the index there is the real part of a complex one, which we haven't tested and which can change fast with the wavelength. The mean index rises by 0.0497 from 656 to 486 nm, for an Abbe number of 53.1, which doesn't count, since the crystal absorbs at or near those wavelengths.", "Sunlight (AM1.5G) offers 22.8 mA/cm² above the band gap of 1.69 eV, of which a film 500 nm thick on a mirror, with no reflection at its front, absorbs 17.8 by direct transitions. With only the radiative loss of a perfect absorber with that gap, a film's efficiency would be 22.7%.", "Without the coupling, by the same functional and shift, absorption would reach 1 per μm at 2.29 eV, which is 0.49 eV above its band gap of 1.80 eV; the spread between polarisations would be 0.30 eV; at 589 nm the absorption would be 0.31 per μm and the index 3.38; a film's efficiency would be 14.1%."]}, "run_times": {"this_property": ["r²SCAN single point, 2 runs (8 atoms): 7 s (49 k-points) and 11 s (169 k-points) on 4 vCPUs (Intel Xeon).", "r²SCAN single point with band energies, 2 runs (8 atoms, 49 k-points): 13 s (bands at 36 k-points) and 16 s (bands at 39 k-points) on 4 vCPUs (Intel Xeon).", "HSE06 single point with band energies (8 atoms, 49 k-points, bands at 4 k-points): 29 s on 16 vCPUs (Intel Xeon).", "r²SCAN+SOC single point with band energies (8 atoms, 49 k-points, with a search for the band edges over many further k-points): 21 s on 16 vCPUs (Intel Xeon).", "r²SCAN+SOC single point with independent-particle optics (8 atoms, 100 k-points, 6,400-point k-mesh for the optics, 234 bands): 17 min on 16 vCPUs (Intel Xeon).", "r²SCAN single point with independent-particle optics (8 atoms, 100 k-points, 6,400-point k-mesh for the optics, 117 bands): 50 s on 16 vCPUs (AMD EPYC).", "r²SCAN single point with independent-particle optics (8 atoms, 100 k-points, 117 bands, k·p interpolation between the k-points): 63 s on 4 vCPUs (Intel Xeon).", "Together these used 5.2 vCPU-hours."]}}